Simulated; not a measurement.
{"formula": "RbLiSeCl6", "space_group": "P312", "property": "refractive index and optical absorption", "method": {"name": "r²SCAN+rVV10 by independent particles, moved to HSE06's gap, without excitons, local fields, phonons or spin–orbit coupling", "program": "dft", "known_error": "In our tests on 54 crystals with direct gaps over 1.2 eV, it missed the refractive index measured below the gap by 3% on average, while Abbe numbers were about a quarter too high, and absorption near the edge was often only half the measured."}, "notes": ["The onsets share the error of HSE06's gap. In our tests on 150 semiconductors to which it gave 1 to 4 eV, HSE06 missed the measured gap by 0.3 eV on average, and was up to about 1 eV too narrow in ionic ones.", "Coordinates of k are in the reciprocal axes of the conventional cell.", "The remaining notes are on the crystal's structure and ground state.", "The gap of a halide in r²SCAN+rVV10 is typically 25 to 35% too narrow, by our tests."], "caution": "Some of these results are doubtful; see the notes after them.", "values": {"refractive_index_at_long_wavelengths": 1.99, "electronic_permittivity": 3.96, "refractive_index_at_589_nm": 2.1, "refractive_index_at_589_nm_by_polarisation": {"across c": 2.12, "along c": 2.08}, "birefringence_at_long_wavelengths": 0.024, "birefringence_at_589_nm": 0.037, "abbe_number": 11, "onset_of_direct_absorption_at_1_per_μm_eV": 3.94, "onset_above_band_gap_eV": 0.05, "onset_of_direct_absorption_at_10_per_μm_eV": 3.94, "direct_absorption_at_589_nm_per_μm": 0, "efficiency_of_an_ideal_solar_cell_0.5_μm_thick_by_direct_absorption_percent": 0.1}, "structure": {"cell": {"a": 6.397, "c": 7.25}, "sites": [["Rb", "1a", 0, 0, 0], ["Li", "1d", "1/3", "2/3", 0.5], ["Se", "1f", "2/3", "1/3", 0.5], ["Cl", "6l", 0.3725, 0.0129, 0.6929]], "relaxed_in": "r²SCAN+rVV10", "starting_structure": "a calculated one from the Alexandria database"}, "ground_state": {"method": "r²SCAN+rVV10", "program": "dft", "energy_above_hull_meV_per_atom": 68, "magnetic_order": "none"}, "notes_on_the_results": {"notes": ["Every transition is moved up by 0.63 eV, which makes the least direct gap 3.94 eV, as in HSE06. The band gap in HSE06 is 3.89 eV, and without phonons nothing is absorbed between the two.", "The transition across r²SCAN+rVV10's least direct gap, at a point near k = (0.34, 0.31, 0.28), is allowed: its Kane energy 2|p|²/m is 1.13 eV, as a mean over polarisations (1.7 across c and 0.00 along c).", "Up to 11 eV, the mean ε₂, smoothed by 0.1 eV, has peaks of 12 at 4.2 eV and 10 at 5.7 eV.", "Spin–orbit coupling, which is left out, narrows the least direct gap by 0.16 eV, and may move the onsets by as much."]}, "run_times": {"this_property": ["HSE06 single point with band energies (9 atoms, 3×3×3 k-mesh, bands at 5 k-points): 28 s on 16 vCPUs (Intel Xeon).", "r²SCAN+rVV10 single point with independent-particle optics (9 atoms, 81 k-points, 81 bands, k·p interpolation between the k-points): 37 s on 4 vCPUs (Intel Xeon).", "r²SCAN+rVV10 single point with independent-particle optics (9 atoms, 81 k-points, 1 k-point for the optics, 20 empty bands): 32 s on 4 vCPUs (Intel Xeon).", "Together these used 12 vCPU-minutes."]}}